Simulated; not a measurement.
{"formula": "ZrCu5Al7", "space_group": "Imm2", "property": "relaxed structure and formation energy", "method": {"name": "r²SCAN", "program": "dft", "known_error": "On alloys and other crystals with few anions or none in our tests, it missed measured formation enthalpies by 0.05 eV per atom and volumes by 1.5% on average. Its competing phases and elements may have used any of our builds. Put on one zero, their energies agreed within 0.13 meV per atom in nine of ten, but about one magnetic run in fifty ended in another state."}, "notes": ["A learned potential took the relaxation's first steps, and DFT finished it. No distortion of lower symmetry was looked for, except any that an order of spins or orbitals brings, so the crystal may be unstable against one.", "The hull is built from a list of measured and predicted phases of these elements, in the same method. Most of those were relaxed by a learned potential and then loosely by DFT, which in a few left the potential's cell as it was.", "In our tests the cohesive energies of 22 transition metals missed by 0.4 eV per atom on average, and a compound carries its elements' errors in proportion.", "The states at the Fermi level are averaged over about 0.1 eV.", "A label such as Cu1 counts that element's sites, in the structure's order.", "The formation energy is relative to ω-Zr (lower in r²SCAN than its usual form), fcc Cu and fcc Al.", "Our list of phases has no other structure of this formula, so none was compared."], "values": {"formation_energy_eV_per_atom": -0.349, "energy_above_hull_meV_per_atom": 2, "cohesive_energy_eV_per_atom": 4.22, "band_gap_eV": 0.0, "states_at_fermi_level_per_eV_per_atom": 0.22, "unenhanced_sommerfeld_coefficient_mJ_per_K2_per_mol_of_atoms": 0.52, "density_g_per_cm3": 5.4, "volume_Å3_per_atom": 14.13, "magnetic_order": "none", "dimensions_of_bonding": 3, "is_polar": true, "nearest_neighbours_Å": {"Cu–Al": 2.46, "Cu–Cu": 2.51, "Zr–Al": 2.93}, "neighbours": {"Zr": "10 Al at 2.93 to 3.15 Å and 10 Cu (4 at 3.21, 2 at 3.23 and 4 at 3.32 Å)", "Cu1": "4 Cu at 2.51 Å, 6 Al (2 at 2.54, 2 at 2.60 and 2 at 2.68 Å) and 2 Zr at 3.23 Å [distorted icosahedron]", "Cu2": "7 Al at 2.46 to 2.65 Å, 3 Cu (2 at 2.51 and 1 at 2.54 Å) and 2 Zr at 3.21 and 3.32 Å [icosahedron]", "Al1": "4 Cu at 2.61 Å, 9 Al at 2.64 to 3.15 Å and 1 Zr at 2.94 Å", "Al2": "6 Cu (4 at 2.61 and 2 at 2.68 Å), 7 Al (1 at 2.64, 2 at 2.96 and 4 at 3.14 Å) and 1 Zr at 2.93 Å", "Al3": "4 Cu at 2.46 Å, 6 Al (2 at 2.61 and 4 at 2.74 Å) and 2 Zr at 3.15 Å [distorted icosahedron]", "Al4": "5 Cu (2 at 2.48, 1 at 2.54 and 2 at 2.55 Å), 5 Al at 2.61 to 2.96 Å and 2 Zr at 3.04 Å", "Al5": "5 Cu (2 at 2.55, 1 at 2.60 and 2 at 2.65 Å), 8 Al at 2.67 to 3.15 Å and 1 Zr at 2.94 Å"}, "lowest_mixture_of_other_formulas": [{"formula": "ZrCu6Al6", "space_group": "Immm", "share_of_atoms": 0.667, "formation_energy_eV_per_atom": -0.373, "structure_is_from": "Alexandria"}, {"formula": "CuAl2", "space_group": "Fm-3m", "share_of_atoms": 0.231, "formation_energy_eV_per_atom": -0.211, "structure_is_from": "the Materials Project"}, {"formula": "ZrAl3", "space_group": "I4/mmm", "share_of_atoms": 0.103, "formation_energy_eV_per_atom": -0.525, "structure_is_from": "the Materials Project"}], "energy_above_that_mixture_meV_per_atom": 2}, "structure": {"cell": {"a": 5.049, "b": 8.549, "c": 8.511}, "sites": [["Zr", "2a", 0, 0, 0], ["Cu", "2b", 0, 0.5, 0.2627], ["Cu", "8e", 0.2483, 0.2531, 0.7426], ["Al", "2a", 0, 0, 0.3451], ["Al", "2a", 0, 0, 0.6557], ["Al", "2b", 0, 0.5, 0.7206], ["Al", "4d", 0, 0.3028, 0.4862], ["Al", "4d", 0, 0.3437, 1.0011]], "relaxed_in": "r²SCAN", "before_relaxation": {"source": "a calculated one from the Alexandria database", "space_group": "Imm2", "cell": {"a": 5.094, "b": 8.649, "c": 8.566}, "sites": [["Zr", "2a", 0, 0, 0], ["Cu", "2b", 0, 0.5, 0.2605], ["Cu", "8e", 0.2483, 0.2537, 0.7416], ["Al", "2a", 0, 0, 0.3461], ["Al", "2a", 0, 0, 0.6546], ["Al", "2b", 0, 0.5, 0.7204], ["Al", "4d", 0, 0.3053, 0.4852], ["Al", "4d", 0, 0.3438, 0.9998]]}}, "notes_on_the_results": {"notes": ["The relaxed crystal is itself among the listed phases, one from Alexandria.", "No lower state came from starting with parallel or opposed spins."]}, "run_times": {"relaxation_and_ground_state": ["The learned potential PET-MAD, first guess at the structure, which DFT may not use (13 atoms): 20 s on 4 vCPUs (AMD EPYC).", "r²SCAN single point, 10 runs: from 6 s (13 atoms, 192 k-points, light settings) to 2.5 min (26 atoms, 80 k-points, spin-polarised, light settings) on 4 vCPUs, summing to 7.5 min.", "r²SCAN relaxation, 2 runs (13 atoms): 59 s (256 k-points, 5 steps) and 90 s (500 k-points, 4 steps) on 4 vCPUs (Intel Xeon).", "r²SCAN single point with band energies (13 atoms, 256 k-points, bands at 228 k-points): 1.7 min on 4 vCPUs (Intel Xeon Platinum 8488C).", "Together these used 48 vCPU-minutes."]}}